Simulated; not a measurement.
{"formula": "RuAs2", "space_group": "Pnnm", "property": "pair of antisites", "of": {"defect": "As and Ru on each other's sites", "charge": 0}, "method": {"name": "r²SCAN supercell, relaxed in a fixed cell", "program": "dft", "known_error": "It wasn't checked against measurement; in our tests larger cells changed it by up to 0.52 eV, and may change it by more where the two atoms aren't neighbours or leave their sites."}, "notes": ["Two nearby atoms of unlike elements, from among As and Ru, were exchanged in a supercell of 72 atoms that repeats every 10.9 Å, and all atoms were relaxed in the fixed cell.", "Only the neutral defect was calculated, though in a crystal with a gap a charged one may cost less."], "structure": {"cell": {"a": 5.435, "b": 6.202, "c": 3.001}, "sites": [["Ru", "2a", 0, 0, 0], ["As", "4g", 0.1708, 0.3668, 0]], "relaxed_in": "r²SCAN", "starting_structure": "a measured one from the Crystallography Open Database"}, "values": {"energy_to_exchange_two_nearby_atoms_eV": 5.71}, "ground_state": {"method": "r²SCAN", "program": "dft", "energy_above_hull_meV_per_atom": 0, "magnetic_order": "none"}, "notes_on_the_results": {"notes": ["The cheapest pair is As–Ru (2.48 Å), whose exchange takes 5.71 eV.", "The mean distance to the atoms that were nearest to each site goes from 2.47 to 2.55 Å with Ru on As's site (2 Ru and 2 As, which end at 2.39 to 2.88 Å) and from 2.47 to 2.57 Å with As on Ru's site (1 Ru and 5 As, which end at 2.35 to 2.93 Å). Those atoms are each site's nearest before the swap, and needn't be so afterwards. The only distance that shortens by 0.4 Å or more, to under 3.6 Å, is As–Ru, from 3.00 to 2.48 Å.", "The crystal's gap in r²SCAN is 0.57 eV, and the swap leaves 2.0 electrons in it, about 0.3 eV above the valence band. Further filled levels lie up to about 0.1 eV above the valence band.", "A learned potential (PET-OMat) gave DFT its first guesses, and found no other low minimum by pushing the atoms around this pair, leaving aside any in which it goes back. Also relaxed: As–Ru (2.46 Å), 0.88 eV higher.", "The remaining notes are on the crystal's structure and ground state.", "At its size, the gap in r²SCAN is typically 20 to 40% too narrow, by our tests, and can be under half the real one."]}, "run_times": {"this_property": ["The learned potential PET-OMat, relaxations of a supercell with an antisite pair (72 atoms, 2 defect positions): 37 s on 16 vCPUs (AMD EPYC).", "r²SCAN relaxation in a fixed cell, 3 runs (72 atoms, 16 k-points): from 2.0 min (11 steps) to 2.6 min (8 steps) on 16 vCPUs (AMD EPYC), summing to 6.7 min.", "r²SCAN single point, 5 runs (72 atoms): from 1.9 min to 3.0 min (both of those: 16 k-points, spin-polarised) on 16 vCPUs (AMD EPYC), summing to 12 min.", "r²SCAN single point (6 atoms, 192 k-points): 8 s on 4 vCPUs (AMD EPYC).", "Together these used 5.2 vCPU-hours.", "Its runs, timed or not, include those on the perfect crystal."]}}